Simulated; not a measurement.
{"formula": "KOs2O6", "space_group": "Fd-3m", "property": "sound speeds, the Debye temperature, and rough estimates of the thermal conductivity", "method": {"name": "Christoffel's equation for sound, starting from the crystal as relaxed in r²SCAN+D3", "program": "dft", "run_in": "r²SCAN+D3", "by_quantity": ["Debye temperature, longitudinal speed of sound, transverse speed of sound: r²SCAN+D3, from the elastic constants"], "in_general": "The elastic constants, from strained cells in the ground state's own method, give the speeds and the Debye temperature. Cahill's model gives the conductivity of a glass, and Slack's formula a rough one for the crystal, with no scattering calculated and the anharmonicity guessed from Poisson's ratio. In our test on 51 measured crystals, with r²SCAN's elastic constants, Slack's was typically off by a factor of 2.6, either way. The ground state's own program gives the stresses. Our own scripts fit the elastic constants to them, and apply the published formulas.", "caveats": ["The ground state's runs didn't search the filling of the open d or f shell, so a state of lower energy, perhaps with a gap, may have been missed."]}, "caution": "Some of these results are doubtful; see the notes after them.", "values": {"longitudinal_sound_speed_of_a_polycrystal_in_km/s": 5.92, "shear_sound_speed_of_a_polycrystal_in_km/s": 3.47, "Debye_mean_of_the_sound_speeds_in_km/s": 3.84, "highest_sound_speed_in_any_direction_in_km/s": 6.11, "lowest_sound_speed_in_any_direction_in_km/s": 3.14, "acoustic_impedance_of_a_polycrystal_in_MRayl": 39.7, "Debye_temperature_from_the_elastic_constants_in_K": 473, "least_lattice_thermal_conductivity_at_300_K_by_Cahill's_model_in_W/(m_K)": 1.06, "lattice_thermal_conductivity_at_300_K_by_Slack's_formula_in_W/(m_K)": null}, "structure": {"origin_choice": 2, "cell": {"a": 10.066}, "sites": [["K", "8a", 0.125, 0.125, 0.125], ["Os", "16d", 0.5, 0.5, 0.5], ["O", "48f", 0.4326, 0.125, 0.125]], "relaxed_in": "r²SCAN+D3", "starting_structure": "a measured one from the Crystallography Open Database"}, "notes_on_the_results": {"notes": ["Sound, from the elastic constants by the DFT code's r²SCAN+D3: in a polycrystal 5.92 km/s lengthwise and 3.47 in shear, from a bulk modulus of 127 GPa, a shear modulus of 80.9 GPa and a density of 6.72 g/cm³. Its acoustic impedance is 39.7 MRayl.", "The three waves' speeds in km/s are 5.67, 3.71 and 3.71 along a. Over all directions they range from 3.14 to 6.11.", "Debye temperature: 473 K, from a mean speed of 3.84 km/s, which is over the single crystal's directions and weights the slowest waves most.", "Cahill's model gives 1.06 W/(m K) at 300 K for the conductivity that its lattice would have as a glass, which is roughly the least that it could have.", "In r²SCAN+D3 it is a metal, whose electrons carry and scatter heat, so Slack's estimate is left out.", "A strain moves atoms by up to 0.29 Å, so a constant may depend on the strain's size."]}, "run_times": {"this_calculation": ["r²SCAN+D3 relaxation in a fixed cell for the elastic constants, 3 runs (36 atoms, 700 k-points, spin-polarised): from 55 min (16 steps) to 3.5 h (20 steps) on 32 vCPUs, summing to 6.2 h.", "r²SCAN+D3 relaxation in a fixed cell for the elastic constants, 8 runs (36 atoms, 700 k-points, spin-polarised): from 17 min (5 steps) to 4.8 h (16 steps) on 16 vCPUs, summing to 10 h.", "r²SCAN+D3 single point for the elastic constants (36 atoms, 700 k-points, spin-polarised): 6.9 min on 16 vCPUs (Intel Xeon).", "Together these used 362 vCPU-hours."]}}